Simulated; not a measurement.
{"formula": "Li3Sb", "space_group": "Fm-3m", "property": "Mössbauer parameters", "of": {"nucleus": "121Sb"}, "method": {"name": "r²SCAN", "program": "dft", "known_error": "In our tests its isomer shifts missed 16 measured ones by 0.5 mm/s on average, and its quadrupole couplings missed 83 measured ones of various elements, three of them Sb's, by 10% in the median."}, "notes": ["The parameters are for atoms at rest. Velocities are for the γ ray of 37.13 keV.", "The isomer shift is against InSb, from the density at the nucleus by a straight line that is fitted to the measured shifts of 16 sites. In our tests that line put InSb itself at +0.47 mm/s, and not at zero. How well it ranks similar crystals hasn't been tested.", "The values leave out spin–orbit coupling.", "The remaining notes are on the crystal's structure and ground state.", "A real form can lie above another if it is made at high pressure or temperature. DFT can also misrank two forms, as r²SCAN puts rutile above anatase, and hcp Co above bcc.", "With spin–orbit coupling a gap in r²SCAN is usually too narrow, so it needn't be nearer the real one than the gap without."], "caution": "The crystal's structure or ground state is in some doubt; see the notes after the results.", "structure": {"cell": {"a": 6.546}, "sites": [["Li", "4a", 0, 0, 0], ["Li", "8c", 0.25, 0.25, 0.25], ["Sb", "4b", 0.5, 0.5, 0.5]], "relaxed_in": "r²SCAN", "starting_structure": "a measured one from the Crystallography Open Database"}, "values": {"sites": {"Sb": {"isomer_shift_mm_per_s": 1.91, "quadrupole_coupling_mm_per_s": 0}}}, "ground_state": {"method": "r²SCAN", "program": "dft", "energy_above_hull_meV_per_atom": 10, "magnetic_order": "none"}, "notes_on_the_results": {"notes": ["By Löwdin's projections, Sb's valence shell holds 1.64 s and 4.88 p electrons. These counts move charge from anions to cations, so they compare only between sites with like neighbours, and to about 0.03 electron. In a few test crystals an s electron was worth about −19 mm/s of shift, and a p electron +1.", "The remaining notes are on the crystal's structure and ground state.", "The crystal lies 10 meV per atom above another structure of this formula, a measured one (COD 1010289) in space group P6_3/mmc.", "Without spin–orbit coupling, a narrow gap in r²SCAN of a compound of Sb, Te, Hg or Tl can be too wide as well as too narrow."]}, "run_times": {"this_property": ["r²SCAN single point with electric field gradients (4 atoms, 8×8×8 k-mesh): 3 s on 4 vCPUs (AMD EPYC).", "r²SCAN single point (4 atoms, 8×8×8 k-mesh): 2 s on 4 vCPUs (AMD EPYC).", "Together these used 20 vCPU-seconds."]}}